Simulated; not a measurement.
{"formula": "ZrNBr", "space_group": "R-3m", "property": "surface energy and band edges", "of": {"face": "(0 0 0 1)", "termination": "Br, with Zr at 1.98 Å beneath it as cut"}, "method": {"name": "r²SCAN+rVV10 on a slab, with HSE06 for the band edges that are marked so", "program": "dft", "known_error": "In our tests on ten faces, ionisation energies were on average 0.4 eV off in HSE06 and 0.8 in r²SCAN, and up to 1.1 and 1.7 too low (MgO), and seven faces' affinities 0.3 and 0.4 eV off on average, and up to 0.9 and 1.2; the surface energy is untested."}, "notes": ["Layers, chains or molecules can stay where the learned potential left them, with forces under the limit, so the outer atoms' moves are unsure.", "The cut breaks no bond between nearest neighbours.", "The slab is bare and stoichiometric. A learned potential (PET-OMat) chose its cut and starting positions, from which r²SCAN+rVV10 relaxed it, with its middle held. A reconstruction may have been missed.", "The remaining notes are on the crystal's structure and ground state.", "The gap in r²SCAN+rVV10 is typically 20 to 30% too narrow, by our tests."], "structure": {"cell": {"a": 3.641, "c": 29.342}, "sites": [["Zr", "6c", 0, 0, 0.1224], ["N", "6c", 0, 0, 0.1961], ["Br", "6c", 0, 0, 0.3884]], "relaxed_in": "r²SCAN+rVV10", "starting_structure": "a calculated one from the Materials Project", "slab": {"atoms": 18, "thickness_A": 29.3, "surface_cell": {"a": 3.64, "b": 3.64, "gamma": 120.0}}}, "values": {"surface_energy_J_per_m2": 0.14, "cleavage_energy_meV_per_A2": 17.1, "ionisation_energy_eV": 6.38, "electron_affinity_eV": 4.66, "ionisation_energy_hse06_eV": 6.75, "electron_affinity_hse06_eV": 4.39, "gap_at_face_eV": 1.73, "tensile_surface_stress_averaged_over_directions_N_per_m": 0.0, "outer_atoms_move_out_from_slab_middle_A": {"Br": 0.0}}, "ground_state": {"method": "r²SCAN+rVV10", "program": "dft", "energy_above_hull_meV_per_atom": 0, "magnetic_order": "none"}, "run_times": {"this_property": ["The learned potential PET-OMat, first guess at the structure, which DFT may not use (6 atoms): 16 s on 4 vCPUs (Intel Xeon).", "The learned potential PET-OMat, screening and relaxations of candidate slabs (at most 128 atoms, 13 faces): 3.7 min on 16 vCPUs (AMD EPYC).", "r²SCAN+rVV10 relaxation in a fixed cell (12 atoms, 25 k-points, cell with vacuum, 2 steps): 8 s on 4 vCPUs (AMD EPYC).", "r²SCAN+rVV10 relaxation in a fixed cell (18 atoms, 25 k-points, cell with vacuum, 2 steps): 9 s on 16 vCPUs (Intel Xeon).", "r²SCAN+rVV10 single point, 4 runs: from 6 s (6 atoms, 108 k-points) to 21 s (18 atoms, 36 k-points, cell with vacuum) on 4 vCPUs (Intel Xeon), summing to 43 s.", "r²SCAN+rVV10 single point with band energies (18 atoms, 36 k-points, bands at 16 k-points, cell with vacuum): 9 s on 16 vCPUs (Intel Xeon).", "r²SCAN+rVV10 single point with band energies (6 atoms, 100 k-points, bands at 1 k-point): 4 s on 4 vCPUs (AMD EPYC).", "HSE06 single point with band energies (6 atoms, 100 k-points, bands at 1 k-point): 9 s on 16 vCPUs (AMD EPYC).", "HSE06 single point (12 atoms, 16 k-points, cell with vacuum): 9 s on 16 vCPUs (Intel Xeon).", "Together these used 74 vCPU-minutes."]}}